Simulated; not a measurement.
{"formula": "K2SrI2Br2", "space_group": "C2/m", "property": "band gap", "method": {"name": "HSE06, without phonons or spin–orbit coupling, but for the values that name the coupling", "program": "dft"}, "notes": ["The change that spin–orbit coupling makes to the gap is from HSE06 made self-consistent with it.", "Coordinates of k are in the reciprocal axes of the conventional cell."], "structure": {"cell": {"a": 13.691, "b": 4.505, "c": 9.712, "beta": 118.79}, "sites": [["K", "4i", 0.3485, 0, 0.3089], ["Sr", "2a", 0, 0, 0], ["I", "4i", 0.0803, 0, 0.3702], ["Br", "4i", 0.3339, 0, 0.9377]], "relaxed_in": "r²SCAN+rVV10", "starting_structure": "a calculated one from the Alexandria database"}, "values": {"band_gap_eV": 4.66, "gap_type": "indirect", "valence_top_at": "zone-boundary point k = (1, 0, −0.5)", "conduction_bottom_at": "Γ", "least_direct_gap_eV": 4.81, "least_direct_gap_at": "Γ", "band_gap_with_spin_orbit_eV": 4.49, "gap_type_with_spin_orbit": "indirect, but nearly direct", "least_direct_gap_with_spin_orbit_eV": 4.52}, "ground_state": {"method": "r²SCAN+rVV10", "program": "dft", "energy_above_hull_meV_per_atom": 37, "band_gap_eV": 4.23, "band_gap_with_spin_orbit_eV": 4.08, "magnetic_order": "none"}, "notes_on_the_results": {"on_the_method": {"known_error": "In our tests on ten ionic halides to which it gave 4 to 6 eV, HSE06 was 1.1 to 2.6 eV narrower than the measured band gap."}}, "run_times": {"this_property": ["HSE06 single point with band energies, 2 runs (7 atoms, 24 k-points): 10 s (bands at 4 k-points) and 17 s (bands at 1 k-point) on 16 vCPUs (Intel Xeon).", "HSE06+SOC single point with band energies (7 atoms, 24 k-points, bands at 1 k-point): 71 s on 16 vCPUs (Intel Xeon).", "Together these used 26 vCPU-minutes."]}}